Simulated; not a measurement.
{"formula": "BaVS3", "space_group": "Cmc2_1", "property": "refractive index and optical absorption", "method": {"name": "r²SCAN by independent particles, moved to HSE06's gap, without excitons, local fields, phonons or spin–orbit coupling", "program": "dft", "known_error": "We have no test on magnets, and in our tests on 54 other crystals with direct gaps over 1.2 eV, it missed the refractive index measured below the gap by 3% on average."}, "notes": ["HSE06 can open a false gap in a magnetic chalcogenide, pnictide or intermetallic compound of V, Cr, Fe, Co or Ni that is really a metal, or make a real gap far too wide: in one of our tests three times the measured one.", "The onsets share the error of HSE06's gap. In our tests on 44 magnetic insulators of 3d metals, HSE06 missed the measured gap, mostly an edge of absorption, by 0.7 eV on average, and was usually too wide.", "The remaining notes are on the crystal's structure and ground state.", "r²SCAN can choose the wrong magnetic order, or give one to a crystal that really has none."], "caution": "Some of these results are doubtful; see the notes after them.", "structure": {"cell": {"a": 6.793, "b": 11.897, "c": 5.775}, "sites": [["Ba", "4a", 0, 0.165, 0], ["V", "4a", 0, 0.4596, 0.2996], ["S", "4a", 0, 0.3042, 0.4875], ["S", "8b", 0.2332, 0.4353, 1.0017]], "relaxed_in": "r²SCAN", "starting_structure": "a measured one from the Crystallography Open Database"}, "values": {"refractive_index_at_long_wavelengths": 2.68, "electronic_permittivity": 7.18, "refractive_index_at_589_nm": 3.25, "refractive_index_at_589_nm_by_polarisation": {"along a": 2.81, "along b": 3.26, "along c": 3.62}, "birefringence_at_long_wavelengths": 0.248, "birefringence_at_589_nm": 0.82, "abbe_number": null, "onset_of_direct_absorption_at_1_per_μm_eV": 1.96, "onset_above_band_gap_eV": 0.01, "onset_of_direct_absorption_at_10_per_μm_eV": 2.21, "direct_absorption_at_589_nm_per_μm": 2.5, "efficiency_of_an_ideal_solar_cell_0.5_μm_thick_by_direct_absorption_percent": 22.8}, "ground_state": {"method": "r²SCAN", "program": "dft", "energy_above_hull_meV_per_atom": 15, "magnetic_order": "antiferromagnetic", "kind_of_order_is_decided_in_this_method": false}, "notes_on_the_results": {"notes": ["Every transition is moved up by 1.27 eV, which makes the least direct gap 1.96 eV, as in HSE06. That is also its band gap, to within 0.02 eV.", "The transition across r²SCAN's least direct gap is weak: its Kane energy 2|p|²/m is 0.04 eV, as a mean over polarisations (0.05 along a, 0.08 along b and 0.00 along c). The first transition at that point whose mean Kane energy is 1 eV or more lies 2.11 eV higher.", "Some polarisation reaches 1 per μm at 1.96 eV, and at 2.13 eV all of them do, a spread of 0.16 eV. By axis, it is first reached at 1.96 eV along a, 1.96 eV along b and 2.10 eV along c.", "Up to 9 eV, the mean ε₂, smoothed, has peaks of 3.8 at 2.4 eV, 8.6 at 4.3 eV, 7.4 at 5.5 eV and 6.2 at 7.3 eV.", "Light of 589 nm lies above the direct gap, so the index there is the real part of a complex one, which we haven't tested and which can change fast with the wavelength. The mean index doesn't rise from 656 nm to 486, where it is 3.04 and 2.76, so it has no Abbe number.", "Sunlight (AM1.5G) offers 15.7 mA/cm² above the band gap of 1.95 eV, of which a film 500 nm thick on a mirror, with no reflection at its front, absorbs 15.0. With only the radiative loss of a perfect absorber with that gap, a film's efficiency would be 22.8%. That is as uncertain as the absorption near the edge.", "The shift exceeds the gap that it corrects, so the strength of the absorption near the edge is uncertain. Where that absorption is strong, the index is uncertain too, even at long wavelengths. In a magnet one shift for all transitions is crude, and those within an ion's own shell, which colour many such crystals, are missing.", "The order of its spins splits polarisations that the given structure makes alike, so the spread of the onsets is unsure, and the birefringence may owe something to that order.", "The remaining notes are on the crystal's structure and ground state.", "Its volume ends 7% larger than in the measured structure from which it began, which is beyond the usual error.", "The magnetic order is undecided, since the lowest states are too close to rank with confidence.", "The gap depends on the order: in r²SCAN and on the same k-points, another state, with a net moment of 1.0 μB per formula unit, has a gap that is 0.05 eV narrower.", "Without a U, the gap in r²SCAN of a compound with moments on an open d shell can be several times too narrow."]}, "run_times": {"this_property": ["HSE06 single point with band energies (20 atoms, 18 k-points, bands at 1 k-point, spin-polarised): 3.4 min on 16 vCPUs (AMD EPYC).", "r²SCAN single point with independent-particle optics, 2 runs (20 atoms, 126 k-points, spin-polarised): 40 s (1 k-point for the optics, 70 empty bands) and 50 min (127 empty bands) on 16 vCPUs.", "Together these used 15 vCPU-hours."]}}